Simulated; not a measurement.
{"formula": "NiSnSe4", "space_group": "C2/m", "property": "orbital make-up of the electronic states", "method": {"name": "r²SCAN+rVV10, with Löwdin's projections of the states", "program": "our DFT code", "known_error": "In our tests on 61 crystals, our DFT code and VASP agreed within 0.05 eV on a centre and 1 point on a share nine times in ten, but another choice of orbitals often changes a share by 10 to 60% of itself, and typically moves a centre by 0.1 eV, or by 0.3 for an early metal's d and 0.7 for a metal's p."}, "notes": ["Our DFT code projects the states on free atoms' orbitals, made orthogonal by Löwdin's method, and our own script averages over energy, so counts and shares are approximate.", "A shell's centre is the mean energy of the middle 80% of its filled states, over all its element's atoms, and its marks are the means around their 10% and 90% points. Its count includes its share of the bonds, so a formally empty shell has one too.", "Energies are from the Fermi level, and states are counted down to −12 eV, or −17 for Sn 5s, Sn 5p and Se 4p. A shell may have gaps between its marks, so its centre is a mean and needn't be a level. Weight in a distant band can pull a mark far out, and the centre too.", "Densities of states are of both spins, and are converged to about 5%, except beside narrow peaks and in dips. Those at the Fermi level are averaged over about 0.1 eV, so beside a steep edge they take in its tail.", "The rest of the states lies in shells that aren't named, such as most elements' outer s, or in no orbital, as between the atoms. Most metals' empty p shells aren't projected on, so their neighbours' counts and shares take in part of that weight.", "These states are calculated without spin–orbit coupling, which would split Se 4p and Sn 5p."], "structure": {"cell": {"a": 11.377, "b": 3.705, "c": 6.372, "beta": 100.37}, "sites": [["Ni", "2a", 0, 0, 0], ["Sn", "2d", 0, 0.5, 0.5], ["Se", "4i", 0.1325, 0, 0.3454], ["Se", "4i", 0.3818, 0, 0.0979]], "relaxed_in": "r²SCAN+rVV10", "starting_structure": "a calculated one from the Open Quantum Materials Database"}, "values": {"filled_shells": {"Ni 3d": {"electrons_per_atom": 8.6, "centre_eV": -3.0, "lower_mark_eV": -4.4, "upper_mark_eV": -1.9}, "Sn 5s": {"electrons_per_atom": 1.3, "centre_eV": -8.32, "lower_mark_eV": -14.4, "upper_mark_eV": -4.7}, "Sn 5p": {"electrons_per_atom": 2.1, "centre_eV": null, "lower_mark_eV": null, "upper_mark_eV": -2.0}, "Se 4p": {"electrons_per_atom": 4.4, "centre_eV": -3.29, "lower_mark_eV": -6.0, "upper_mark_eV": -1.1}}, "states_at_the_fermi_level_per_eV_per_atom": 0.1, "mean_states_per_eV_per_atom_in_ranges_from_the_fermi_level": {"−1.5 to 0 eV": 0.47, "−0.3 to 0 eV": 0.044, "0 to 0.3 eV": 0.56, "0 to 1.5 eV": 0.52}, "shares_at_the_fermi_level_percent": {"Se 4p": 60, "Ni 3d": 32, "Sn 5p": 2, "Sn 5s": 1, "the rest": 5}, "states_at_the_fermi_level_per_eV_per_atom_of_its_element": {"Ni 3d": 0.19, "Sn 5s": 0.004, "Sn 5p": 0.012, "Se 4p": 0.091}}, "ground_state": {"method": "r²SCAN+rVV10", "program": "our DFT code", "energy_above_hull_meV_per_atom": 62, "magnetic_order": "none"}, "notes_on_the_results": {"notes": ["Part of Sn 5p lies far down, among the s bands, which pull its lower mark down to −13.9 eV, and can pull its centre too, which comes out at −6.27 eV, so neither is given as a value.", "Within 1.5 eV of the Fermi level the density of states, per eV and atom and averaged over about 0.1 eV, is highest (1.02) at −1.40 eV. Within 1.5 eV of the Fermi level it is lowest (0.042) at −0.15 eV.", "The remaining notes are on the crystal's structure and ground state.", "The crystal's relaxation began in space group P-1 with 6 atoms in the primitive cell, and ended within 0.03 Å of the higher symmetry of space group C2/m."]}, "run_times": {"this_property": ["Our DFT code, r²SCAN+rVV10 single point with density of states (6 atoms, 420 k-points, 2,508-point k-mesh for the density of states): 51 s on 16 vCPUs (AMD EPYC)."]}}